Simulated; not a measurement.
{"formula": "Ni7PtSi8", "space_group": "P-1", "property": "dilute substitutional solute", "of": {"solute": "V"}, "method": {"name": "r²SCAN supercell, relaxed in a fixed cell and corrected for its strain", "program": "dft", "known_error": "In pure non-magnetic metals, plain r²SCAN missed 22 measured heats of solution by 0.13 eV on average and up to 0.5, 32 changes of volume by 0.6 Å³ and up to 3.8, with transition metals' the worst, and 18 bindings with a vacancy by 0.07 eV and up to 0.2, and all three heats at saturation were 0.3 to 0.7 eV too high; no compound was checked."}, "notes": ["One atom of V took the place of one of Ni or Pt or Si in a supercell of 64 atoms that repeats every 8.8 Å, and the atoms were relaxed in the fixed cell. Each of 16 unlike sites was calculated.", "An element's sites are numbered in the order in which the structure lists them.", "The values leave out spin–orbit coupling."], "structure": {"cell": {"a": 7.656, "b": 7.673, "c": 8.5, "alpha": 114.29, "beta": 114.22, "gamma": 95.03}, "sites": [["Ni", "2i", 0.0292, 0.3394, 0.3762], ["Ni", "2i", 0.1637, 0.9691, 0.6253], ["Ni", "2i", 0.2244, 0.914, 0.1265], ["Ni", "2i", 0.279, 0.5909, 0.8706], ["Ni", "2i", 0.3424, 0.53, 0.3794], ["Ni", "2i", 0.4132, 0.2199, 0.1277], ["Ni", "2i", 0.4682, 0.1573, 0.6195], ["Pt", "2i", 0.0911, 0.2807, 0.8744], ["Si", "2i", 0.066, 0.6376, 0.386], ["Si", "2i", 0.1123, 0.1903, 0.1305], ["Si", "2i", 0.1407, 0.067, 0.3815], ["Si", "2i", 0.2114, 0.6211, 0.1369], ["Si", "2i", 0.3071, 0.8889, 0.8759], ["Si", "2i", 0.3626, 0.4452, 0.6254], ["Si", "2i", 0.4018, 0.3054, 0.8744], ["Si", "2i", 0.4431, 0.8617, 0.6256]], "relaxed_in": "r²SCAN", "starting_structure": "an ordered model of a disordered alloy, made by putting other elements into a structure from the Materials Project or the Crystallography Open Database and relaxing it with the learned potential PET-OMat"}, "values": {"replaces": "Ni", "site": ["Ni", "2i", 0.2244, 0.914, 0.1265], "heat_of_solution_from_its_element_eV": 0.0, "chemical_potential_of_the_replaced_atom_for_that_heat_from_its_element_eV": -0.85, "heat_of_solution_at_saturation_eV": 1.07, "change_of_volume_Å3_per_solute_atom": 4.4, "solute_moment_μB": 0.7}, "ground_state": {"method": "r²SCAN", "program": "dft", "energy_above_hull_meV_per_atom": 6, "magnetic_order": "none"}, "notes_on_the_results": {"notes": ["Its heat of solution on Ni3 is 0.00 eV, counted from bcc V (space group Im-3m). That is for the growth of the host that favours the solute most, with a chemical potential, counted from the element at 0 K, of −0.85 eV for Ni, in equilibrium with solid NiSi from the Materials Project and solid NiSi₂ from the Materials Project. The heat would be 0.14 eV on Ni4, 0.16 eV on Ni6, 0.19 eV on Ni5, 0.19 eV on Ni1, 0.20 eV on Pt, 0.22 eV on Ni2, 0.26 eV on Ni7, 0.86 eV on Si7, 1.00 eV on Si5, 1.07 eV on Si2, 1.11 eV on Si8, 1.15 eV on Si6, 1.18 eV on Si4, 1.21 eV on Si3 and 1.45 eV on Si1, in the growth that favours each. So those differences needn't be site preferences. The V prefers the site of Ni3 to that of Pt by 0.20 eV where the host is grown poorest in Ni or Pt or Si. At saturation the heat on Ni3 is 1.07 eV, with chemical potentials, counted from the elements at 0 K, of −0.95 eV for V and −0.73 eV for Ni, in equilibrium with solid NiSi from the Materials Project, solid NiPtSi₂ (structure by analogy), solid VSi₂ from the Materials Project and solid VPtSi (structure by analogy). That heat depends on how stable solid NiPtSi₂ and solid VPtSi really are, for which only a predicted structure was used. The higher the heat at saturation, the less dissolves.", "With the V on Ni3, relaxing moves the nearest atoms: 6 Si by between 0.02 Å inwards and 0.11 Å outwards; 1 Ni by 0.03 Å outwards; 1 Pt by 0.03 Å outwards. The V ends 0.13 Å off the site, and as nearest neighbours has 6 Si at 2.34 to 2.47 Å, 3 Ni at 2.65 to 2.73 Å and 1 Pt at 2.83 Å. By the cell's stress and the host's bulk modulus, each atom of V would swell the crystal by 4.4 Å³, or 36% of a mean atom's volume. The V has a moment of 0.68 μB. A real solute's may fluctuate or be screened, which this calculation can't show, and its size and heat depend on it. The cell has a net moment of 1.00 μB, along the solute's. The host's largest moments, up to 0.11 μB, are on 1 Ni at 2.6 Å from the solute's site.", "On Ni4 the V would change the volume by +4.6 Å³, has a moment of 0.82 μB, and has 6 Si at 2.34 to 2.52 Å, 3 Ni at 2.67 to 2.76 Å and 1 Pt at 2.69 Å. On Ni6 it would change the volume by +4.9 Å³, has a moment of 0.73 μB, and has 6 Si at 2.37 to 2.51 Å, 3 Ni at 2.63 to 2.74 Å and 1 Pt at 2.77 Å. On Ni5 it would change the volume by +4.5 Å³, has a moment of 0.50 μB, and has 6 Si at 2.33 to 2.47 Å and 4 Ni at 2.68 to 2.80 Å. On Ni1 it would change the volume by +4.7 Å³, has next to no moment, and has 6 Si at 2.29 to 2.45 Å and 4 Ni at 2.68 to 2.79 Å. On Pt it would change the volume by −1.8 Å³, has next to no moment, and has 6 Si at 2.32 to 2.43 Å and 4 Ni at 2.68 to 2.81 Å. On Si7 it would change the volume by +1.6 Å³, has a moment of 1.78 μB, and has 5 Ni at 2.36 to 2.73 Å, 1 Pt at 2.60 Å and 3 Si at 2.68 to 2.75 Å.", "No site between the atoms was calculated. Each cell was relaxed again after the V had been pushed 0.3 Å off its place, so that no symmetry could hold it. That gained no more than 0.02 eV. A lower form may still have been missed. Zero-point motion and the entropy of vibrations are left out."]}, "run_times": {"this_property": ["Choice of a supercell: 2 s on 16 vCPUs (AMD EPYC).", "r²SCAN single point, 22 runs: from 2.4 min (64 atoms, 3×3×3 k-mesh, spin-polarised) to 8.0 min (64 atoms, 200 k-points) on 16 vCPUs, summing to 81 min.", "r²SCAN single point, 13 runs (64 atoms, 200 k-points, spin-polarised): 8.3 to 11 min each on 32 vCPUs (AMD EPYC), summing to 2.1 h.", "r²SCAN relaxation in a fixed cell, 65 runs (64 atoms, 3×3×3 k-mesh): from 75 s (4 steps) to 6.7 min (spin-polarised, 5 steps) on 16 vCPUs (AMD EPYC), summing to 3.5 h.", "Together these used 145 vCPU-hours.", "Its runs, timed or not, include those on the perfect crystal, but not any shared ones behind its elements' energies and its competing phases."]}}